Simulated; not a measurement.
{"material": "amorphous Si₉₃Mg₇ oxynitride with 82% N", "family": "silicate glasses and oxynitrides", "design": {"base": "Si", "second": "Mg", "second_percent": 7, "third": null, "third_percent": 0, "fourth": null, "fourth_percent": 0, "nitrogen": 82}, "nominal_atomic_percent": {"Mg": 2.96, "N": 47.38, "O": 10.4, "Si": 39.26}, "method": "One cell of this glass, which learned potentials quenched from the melt and DFT then relaxed. One cell's values scatter about the glass's. Springs kept the hot anions from pairing. So fast a quench leaves more disorder than a real glass has, and the composition may really crystallise or unmix. VASP then calculated the cells in r²SCAN+rVV10 at one k-point, without spin. A learned potential proposes how the ions follow a strain or a field, and directions in which it slides are pinned. That can leave one cell's modulus a fifth too high. The moduli are Voigt's averages, an upper bound. Neighbours are counted within 1.32 times the cation's usual distance to its three nearest anions, and their means are over the cations. The mean bond length averages each kind of bond's median. The formation energy is from the elements' crystals and molecules, with no correction. The electrons' responses are plain r²SCAN's. The spectrum is of independent electrons on a finer mesh, with the empty bands raised by HSE06's shift. Tauc's line is fitted where α is 30,000 to 200,000 per cm, and no gap is given where it ends well below the cells' lowest transitions. The index is at 633 nm, from ε∞ in a finite field, with that spectrum's dispersion.", "check_against_measurements": {"summary": "Against measurements on dense films and bulk glasses of oxides and oxynitrides, this method's mean error, and its root-mean-square error in a change, were: density 1% low and 5% (45 cases); Young's modulus 18% low and 21% (29 cases); index 1% high and 3% (34 cases); dielectric constant κ 3% low and 37% (76 cases); Tauc gap 13% low and 23% (31 cases, and 1 with no value). Over amorphous materials of all sorts, they were 1% high and 2% for 50 bond lengths, and 1% high and 13% for 53 coordination numbers. No formation energy or thermal conductivity was compared.", "properties": {"density": {"bar": "met", "least_change_taken_as_resolved": "12%"}, "Young's modulus": {"bar": "missed, with an error in a change of 21% (23% among films), against a bar of 11% and 64% for predicting no change", "least_change_taken_as_resolved": "26%"}, "refractive index": {"bar": "missed, with an error in a change of 4.1% among films, against a bar of 3.5% and 19% for predicting no change", "least_change_taken_as_resolved": "7%"}, "dielectric constant κ": {"bar": "missed, with an error in a change of 37% (45% among films), against a bar of 15% and 90% for predicting no change", "least_change_taken_as_resolved": "45%"}, "Tauc gap": {"bar": "missed, with an error in a change of 23%, against a bar of 9% and 39% for predicting no change", "least_change_taken_as_resolved": "26%"}, "mean bond length": {"bar": "missed, with an error in a change of 2.7% among films, against a bar of 2% and 22% for predicting no change", "least_change_taken_as_resolved": "4%"}, "mean coordination number": {"bar": "missed, with an error in a change of 13% (15% among films), against a bar of 10% and 69% for predicting no change", "least_change_taken_as_resolved": "17%"}}}, "atoms_in_the_cell": {"Mg": 3, "N": 46, "O": 10, "Si": 38}, "density_g_per_cm3": 2.994, "youngs_modulus_gpa": 226.929, "mean_coordination": 4.0, "mean_bond_length_angstrom": 1.753, "formation_energy_ev_per_atom": -1.36, "static_dielectric_constant": 8.03, "refractive_index": 1.968, "tauc_gap_ev": 4.256, "bulk_modulus_gpa": 149.578, "shear_modulus_gpa": 90.979, "electronic_dielectric_constant": 3.769, "hse06_gap_between_levels_at_gamma_ev": 4.276, "failures": [], "structure_from_the_learned_potential": {"cubic_cell_side_angstrom": 10.26, "positions_angstrom": {"Mg": [[1.654, 9.496, 0.643], [5.102, 9.135, 1.109], [2.858, 4.518, 7.348]], "N": [[2.205, 0.439, 9.045], [8.804, 5.177, 8.966], [5.273, 1.99, 8.758], [2.503, 8.434, 7.493], [0.928, 7.917, 9.995], [5.057, 4.331, 0.331], [7.973, 3.745, 4.891], [8.858, 6.847, 4.154], [1.552, 0.325, 6.074], [3.712, 1.714, 3.874], [2.312, 5.974, 6.025], [9.952, 9.75, 3.829], [1.264, 5.271, 8.648], [0.331, 2.1, 4.312], [2.601, 2.927, 6.088], [3.727, 6.712, 3.583], [8.926, 1.357, 1.908], [1.322, 1.332, 1.138], [4.84, 5.071, 7.786], [6.124, 6.452, 5.124], [7.683, 8.462, 6.281], [2.719, 3.135, 9.489], [4.06, 1.705, 0.844], [9.555, 6.204, 1.108], [4.299, 4.515, 4.636], [8.436, 7.906, 9.089], [10.216, 7.223, 7.297], [7.634, 1.099, 4.25], [6.67, 10.219, 0.284], [9.18, 1.052, 9.71], [1.848, 5.4, 0.867], [5.612, 2.429, 5.707], [7.329, 8.637, 3.526], [9.061, 8.89, 1.357], [7.82, 2.347, 7.431], [5.97, 2.886, 2.745], [6.339, 0.174, 7.605], [1.918, 4.658, 3.389], [2.657, 9.373, 3.839], [9.785, 4.61, 3.071], [5.236, 0.081, 2.775], [5.358, 9.702, 5.16], [10.179, 2.306, 7.052], [9.644, 4.83, 6.235], [5.204, 7.823, 7.316], [3.603, 6.802, 9.473]], "O": [[1.24, 7.264, 2.718], [3.25, 8.531, 1.468], [0.956, 8.102, 5.232], [9.491, 9.964, 7.507], [6.092, 5.557, 2.568], [7.224, 6.092, 7.328], [6.3, 6.442, 9.808], [7.691, 4.092, 0.96], [10.244, 3.53, 0.287], [4.54, 9.378, 9.359]], "Si": [[7.455, 7.516, 4.866], [8.268, 0.142, 0.712], [10.055, 1.816, 0.714], [2.499, 1.574, 10.242], [4.915, 5.616, 9.405], [9.271, 1.056, 3.575], [8.827, 3.313, 6.414], [4.064, 0.018, 4.131], [1.961, 10.009, 7.615], [1.182, 9.57, 4.696], [6.179, 1.888, 7.248], [6.79, 2.631, 4.365], [6.219, 4.219, 1.647], [9.577, 7.71, 0.201], [7.612, 6.43, 8.844], [1.207, 2.005, 5.957], [0.719, 3.581, 3.65], [2.867, 5.482, 4.531], [5.161, 5.803, 3.887], [0.758, 5.741, 2.222], [4.006, 2.891, 5.12], [1.517, 4.21, 9.981], [1.513, 7.333, 6.512], [6.098, 9.118, 6.612], [6.528, 10.057, 3.915], [9.129, 1.26, 7.986], [4.71, 1.713, 2.434], [10.036, 5.584, 7.754], [5.745, 0.321, 9.192], [8.994, 8.425, 3.091], [1.917, 6.59, 9.847], [4.448, 2.91, 9.915], [2.782, 7.913, 2.886], [9.008, 5.165, 4.545], [8.965, 8.407, 7.488], [8.992, 4.809, 0.352], [3.95, 8.117, 8.409], [5.672, 6.212, 6.812]]}}, "structure_relaxed_by_dft": {"cubic_cell_side_angstrom": 10.255, "positions_angstrom": {"Mg": [[1.637, 9.49, 0.644], [5.09, 9.133, 1.098], [2.853, 4.513, 7.346]], "N": [[2.182, 0.439, 9.055], [8.814, 5.174, 8.961], [5.278, 1.998, 8.755], [2.502, 8.433, 7.496], [0.928, 7.908, 9.981], [5.046, 4.33, 0.339], [7.963, 3.746, 4.89], [8.859, 6.835, 4.147], [1.558, 0.329, 6.07], [3.716, 1.719, 3.867], [2.32, 5.972, 6.032], [9.946, 9.745, 3.83], [1.277, 5.267, 8.642], [0.319, 2.101, 4.321], [2.596, 2.932, 6.077], [3.727, 6.72, 3.58], [8.926, 1.357, 1.909], [1.321, 1.341, 1.153], [4.83, 5.068, 7.791], [6.122, 6.444, 5.121], [7.676, 8.451, 6.278], [2.721, 3.13, 9.489], [4.063, 1.701, 0.84], [9.547, 6.202, 1.113], [4.296, 4.516, 4.619], [8.429, 7.897, 9.083], [10.212, 7.219, 7.291], [7.622, 1.096, 4.242], [6.663, 10.222, 0.29], [9.178, 1.061, 9.706], [1.84, 5.394, 0.873], [5.603, 2.426, 5.703], [7.334, 8.627, 3.522], [9.062, 8.889, 1.354], [7.817, 2.33, 7.408], [5.969, 2.885, 2.739], [6.316, 0.175, 7.596], [1.904, 4.679, 3.397], [2.651, 9.377, 3.827], [9.771, 4.595, 3.058], [5.234, 0.079, 2.771], [5.351, 9.685, 5.154], [10.176, 2.31, 7.053], [9.646, 4.821, 6.224], [5.195, 7.813, 7.317], [3.611, 6.806, 9.485]], "O": [[1.226, 7.278, 2.72], [3.246, 8.534, 1.46], [0.969, 8.1, 5.23], [9.478, 9.958, 7.504], [6.095, 5.562, 2.563], [7.216, 6.076, 7.326], [6.308, 6.429, 9.808], [7.684, 4.087, 0.958], [10.238, 3.528, 0.282], [4.538, 9.381, 9.355]], "Si": [[7.457, 7.506, 4.858], [8.266, 0.144, 0.712], [10.049, 1.815, 0.718], [2.495, 1.571, 10.25], [4.913, 5.618, 9.412], [9.259, 1.054, 3.578], [8.823, 3.31, 6.409], [4.061, 0.017, 4.125], [1.961, 10.009, 7.616], [1.183, 9.569, 4.689], [6.171, 1.892, 7.243], [6.783, 2.628, 4.361], [6.21, 4.217, 1.645], [9.575, 7.706, 0.197], [7.615, 6.419, 8.84], [1.202, 2.007, 5.952], [0.725, 3.574, 3.64], [2.864, 5.492, 4.53], [5.156, 5.808, 3.88], [0.751, 5.743, 2.221], [4.003, 2.895, 5.113], [1.521, 4.207, 9.977], [1.517, 7.332, 6.512], [6.091, 9.106, 6.607], [6.527, 10.042, 3.91], [9.126, 1.261, 7.983], [4.714, 1.713, 2.429], [10.048, 5.578, 7.743], [5.743, 0.329, 9.189], [9.001, 8.411, 3.082], [1.926, 6.589, 9.85], [4.447, 2.913, 9.906], [2.774, 7.915, 2.881], [9.01, 5.149, 4.534], [8.956, 8.396, 7.483], [8.985, 4.806, 0.353], [3.947, 8.115, 8.411], [5.663, 6.205, 6.811]]}}, "run_times": ["melt and quench on the learned potential PET-MAD-S 1.6, 6 runs (97 to 102 atoms): 2,793 to 3,723 s each on 4 vCPUs (AMD EPYC, Intel Xeon).", "r²SCAN+rVV10 relaxation in VASP, 6 runs (97 to 102 atoms): 196 to 398 s each on 16 vCPUs (AMD EPYC, Intel Xeon).", "r²SCAN response to a field in VASP, 4 runs (97 to 102 atoms): 369 to 838 s each on 16 vCPUs (AMD EPYC, Intel Xeon).", "r²SCAN+rVV10 force constants in VASP, 4 runs (97 to 102 atoms): 339 to 424 s each on 16 vCPUs (AMD EPYC, Intel Xeon).", "r²SCAN+rVV10 elastic constants in VASP, 6 runs (97 to 102 atoms): 432 to 867 s each on 16 vCPUs (AMD EPYC, Intel Xeon).", "HSE06 levels in VASP, 4 runs (97 to 102 atoms): 117 to 142 s each on 16 vCPUs (AMD EPYC).", "r²SCAN optical spectrum in VASP, 4 runs (97 to 102 atoms): 222 to 497 s each on 16 vCPUs (AMD EPYC, Intel Xeon)."]}